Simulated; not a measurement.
{"film": "amorphous Zn₂SiO₄", "gas": "HF", "bond": "Zn–O", "reaction": "Zn–O + HF → Zn–F + H–O", "method": "Plane-wave PAW DFT in VASP 6.6.1, at Γ, in fixed periodic cells with one molecule and no spin. The learned potential PET-MAD, with D3(BJ), proposed paths from each bond's roomiest sides, chose the bonds that DFT repeats, and chose the optimiser's steps. r²SCAN+rVV10 converged every minimum and saddle on its own forces at 400 eV, and relaxed down both sides of each saddle. Vibrations, and the energies that an outcome or a doubt quotes, are also at those settings. The other energies are single points at those structures, at 600 eV and with harder PAW datasets for most non-metals, in r²SCAN+rVV10, r²SCAN, rev-vdW-DF2 and PBE0-D3(BJ), of which the last three may prefer other structures. The top and the products were also tried as a triplet and with opposed spins, in r²SCAN+rVV10.", "cells": "The film is modelled by 5 periodic cells, with no surface, which were chosen from 8 for a low energy and a wide gap. They were quenched from the melt, with springs to keep hot anions from pairing: 5 by the learned potential NEP89, under 1 GPa, at a median of about 8 K/ps. The learned potential PET-MAD-S 1.6 then annealed each briefly and kept whichever of 320 or more local disturbances lowered it, and r²SCAN+rVV10 relaxed it to zero stress. This record uses 3 of them, with their atoms relaxed again in VASP.", "atoms_in_a_cell": {"O": 64, "Si": 16, "Zn": 32}, "check_against_measurements": "These reactions missed our check against the literature, which is thin, and covers only H₂O and H₂ at Si–O, Ge–O, Si–Si and Si–N. With zero-point energies, r²SCAN+rVV10's lowest energies of reaction were 0.5 to 1.6 eV under four measured enthalpies, in silica, a sodium silicate and amorphous silicon, with one sign right. That mean error of 1.1 eV, or 530% of their size, misses both our first mark of 35% and the looser 0.3 eV that replaced it. Looking afterwards, we found each measured value between our lowest and typical ones, so these quickly made cells' most strained bonds are probably weaker than those that such measurements see. Only two of three measured orders were right, as H₂ came out harder to free from silicon than from its nitride. Two barriers met their mark of 25% on average, which says little: H₂'s release from silicon was 36% too high, and SiO₂'s typical barrier for H₂O matched a value that a model only extrapolates from the growth of cracks.", "known_errors": "In 14 such reactions of small molecules, all four functionals put the top too low against CCSD(T), by 0.16 to 0.23 eV on average (12 to 18%). So their agreement doesn't bound the error, and a rate may be 10³ to 10⁴ times too high at 25 °C, though tunnelling would raise the true one. Their energies of reaction were 0.03 to 0.05 eV off (4 to 8%). At 26 bonds in films, none of them a sulphide or selenide, our second DFT code agreed in r²SCAN+rVV10 to about 0.01 eV (1 to 2%). So did a 2×2×2 mesh, but for In₂O₃ and silicon's Si–Si, where it was 0.05 to 0.08 eV higher (3 to 13%). The search can miss the molecule's lowest pose near a bond, which leaves a barrier too low. The rest is by the learned potential. In a cell twice as wide, tops moved by 0.05 eV on average (3%) and products by 0.08 eV (13%), mostly down. The choice of random bonds leaves a typical value unsure by about 0.2 eV (11% of a top, and 27% of an energy of reaction), and a lowest value depends on these cells' few most strained bonds. The search is less sure in a film with a metal. In three of six such cases, twice the effort found a top or products 0.3 to 0.4 eV lower (about half the lowest values' mean size). It moved medians by up to 0.4 eV (45% of their mean size) for H₂O, and by up to 1.9 eV (160%) for HBr in Al₂O₃, so a large molecule's typical values in a dense film mean little.", "definitions": "The molecule H–Y splits across one of the film's bonds M–X, to give M–Y and X–H. Here M is Zn, X is O, and Y is the molecule's F. At a metal, Y usually ends among several cations, of which M is only one and needn't be the nearest, so a film's different bonds can give much the same products. Energies over the free gas include the strain of making room in a cell of fixed volume, which a surface would spare, and which can outweigh the bonds' own energies in a dense film or for a large molecule. The molecule reacts alone, inside the film. A second molecule, a surface, a charge or a radical can lower the barrier greatly. Other reactions, as where H goes to an atom that isn't bonded to M, weren't searched, and may be easier or end lower. These products too may lie lower once they have moved further apart. The top is the path's highest saddle, and the barrier counts from the lowest minimum found before it, which is usually the intact molecule near the bond or bound to M. Its way through the film to that minimum isn't included, and may be the slower step. The potential also proposed other forms of the molecule and of the products near the path's two ends, and the ways between those and the path weren't followed. The energy of reaction is that of the products' lowest form found. Where the film relaxed lower once the gas was taken away, energies count from that. Rates are for one bond, by harmonic transition-state theory, with no tunnelling or back reaction. Only the molecule, M, X and X's own H vibrate, none more softly than 60 cm⁻¹. A prefactor goes with the barrier as given, and so holds the zero-point term. The rate at 1 bar is the rate once there times the chance that a molecule is there, in equilibrium with an ideal gas, and free energies have each gas at 1 bar. The film needn't last at these temperatures.", "search": "The cells have 352 such bonds. The potential searched 24 at random, and 24 more whose tops or products were their cell's lowest in a quicker look at the rest. At the random ones it found the molecule falling apart once it was put there at 10, a saddle at 5, products that didn't last at 4, the molecule splitting at another bond first at 3 and no path at 2. Those counts aren't DFT's.", "summary_eV": {"the lowest top over the free gas": {"note": "Of the 6 bonds studied, the molecule falls apart from a start with the bond already open at 2, falls apart with no barrier once it's put there at 1 and splits at another bond first at 1. The lowest start from which it falls apart lies about 0.7 eV under the free gas, in r²SCAN+rVV10."}, "the barrier at the bond with the lowest top": {"note": "Of the 6 bonds studied, the molecule falls apart from a start with the bond already open at 2, falls apart with no barrier once it's put there at 1 and splits at another bond first at 1."}, "the lowest energy of reaction": {"r²SCAN+rVV10": -1.76, "r²SCAN": -1.58, "rev-vdW-DF2": -1.45, "PBE0-D3(BJ)": -1.6, "note": "M and X stay bonded."}, "a typical top over the free gas": {"r²SCAN+rVV10": 0.66, "r²SCAN": 0.88, "rev-vdW-DF2": 0.94, "PBE0-D3(BJ)": 0.95, "note": "It's over 2 bonds. The potential found a path of this reaction's own at only 15 of 24 random bonds. Of the 3 typical bonds studied, the molecule falls apart from a start with the bond already open at 1. M and X stay bonded at 1 of them. A doubt at one of them: The path's own end is only 0.10 eV under its top, so the way on to the products' lowest form may pass higher."}, "a typical barrier": {"note": "None is given at a metal, where it would mostly measure dragging a bound molecule from another cation to a crowded bond."}, "a typical energy of reaction": {"r²SCAN+rVV10": 0.4, "r²SCAN": 0.61, "rev-vdW-DF2": 0.74, "PBE0-D3(BJ)": 0.66, "note": "It's over 3 bonds. The potential found a path of this reaction's own at only 15 of 24 random bonds. M and X stay bonded at 1 of them."}}, "methods_agree_on": {"the sign of the lowest energy of reaction": true, "the sign of a typical energy of reaction": true, "the order of the bonds' tops": true, "the order of their energies of reaction": false}, "bonds": [{"cell": 1, "atoms_M_and_X": [87, 48], "chosen_for": "a low top", "outcome": "With the bond already open, the molecule falls apart. It was let go from a structure that the potential had relaxed with the molecule held together, which is no minimum, and which r²SCAN+rVV10 at 400 eV puts about 0.6 eV under the free gas. ", "over_the_free_gas_and_the_bare_film_eV": {"products": {"r²SCAN+rVV10": -1.14, "r²SCAN": -0.97, "rev-vdW-DF2": -0.67, "PBE0-D3(BJ)": -1.06}}, "r²SCAN+rVV10": {"zero-point_energies_to_add_eV": {"products": 0.11}, "bare_film": {"M's_neighbours_Å": "O 2.01, O 2.01, O 2.05, O 2.18", "X's_neighbours_Å": "Si 1.70, Zn 2.01, Zn 2.03, Zn 2.12", "angles_at_X_from_M_degrees": [106, 112, 113], "distances_Å": {"M–X": 2.01}, "Bader_charges": {"M": 1.37, "X": -1.44}, "gap_at_Γ_eV": {"r²SCAN+rVV10": 2.72, "PBE0-D3(BJ)": 4.84}}, "products": {"distances_Å": {"M–X": 3.74, "M–Y": 1.85, "Y–H": 1.32, "X–H": 1.04}, "Bader_charges": {"M": 1.36, "X": -1.47, "Y": -0.77, "H": 0.7}, "Y's_neighbours_Å": "Zn 1.85", "other_bonds_changed": {"made": {"O–Zn(M)": 2, "O–Zn": 4}, "parted": {"O–Zn": 2, "O–Zn(M)": 1}}, "gap_at_Γ_eV": {"r²SCAN+rVV10": 2.94, "PBE0-D3(BJ)": 5.07}}, "atoms_about_M_in_the_products_Å": "Zn(M) 0.00 0.00 0.00; F(Y) -1.20 -0.35 1.37; O 1.06 1.55 -0.05; O -1.55 0.23 -1.15; O 1.51 -1.16 -0.58; Zn 2.40 0.55 -1.19; Si 1.69 -2.02 0.80; H(H) -0.82 -0.98 2.47; Si -2.34 -1.25 -1.17; O -1.24 -2.44 -0.98; O 0.25 -2.72 1.16; O 2.05 -0.96 1.96; O -2.15 2.45 1.26; O(X) -0.66 -1.37 3.42; O -3.53 -1.36 -0.13; Si -2.51 1.81 2.71; Zn 1.43 -1.21 3.77; O -3.07 0.29 2.96; Zn -3.82 -1.07 1.83; O -2.85 -2.66 2.53; Si -1.81 -2.58 3.75; Zn -1.85 -0.03 4.56; O -1.09 -4.02 3.95; O 1.14 -2.39 5.24; O -2.33 -1.93 5.15", "rates": {"25 °C": {"free_energy_of_reaction_eV": -0.61}, "400 °C": {"free_energy_of_reaction_eV": -0.01}, "900 °C": {"free_energy_of_reaction_eV": 0.78}}}, "doubts": ["Some of these results are doubtful; see the notes after them."], "notes_on_the_results": {"doubts": ["With the gas taken from the path's start, the film relaxes to a form 0.30 eV over its first, so energies over the bare film may be too high by as much."]}}, {"cell": 1, "atoms_M_and_X": [110, 54], "chosen_for": "being typical", "outcome": "The path has one saddle. The barrier counts from another minimum of the molecule's, which lies 0.27 eV under the path's start. With the rest of the film held, the reacting atoms have no unstable vibration at the top, so their softest stands in for it, and any rate is rougher.", "over_the_free_gas_and_the_bare_film_eV": {"before the top": {"r²SCAN+rVV10": -0.36, "r²SCAN": -0.13, "rev-vdW-DF2": -0.11, "PBE0-D3(BJ)": -0.13}, "top": {"r²SCAN+rVV10": 0.76, "r²SCAN": 0.98, "rev-vdW-DF2": 1.02, "PBE0-D3(BJ)": 1.04}, "products": {"r²SCAN+rVV10": 0.64, "r²SCAN": 0.86, "rev-vdW-DF2": 0.94, "PBE0-D3(BJ)": 0.94}}, "barrier_eV": {"r²SCAN+rVV10": 1.12, "r²SCAN": 1.11, "rev-vdW-DF2": 1.13, "PBE0-D3(BJ)": 1.17}, "r²SCAN+rVV10": {"zero-point_energies_to_add_eV": {"before the top": 0.08, "top": 0.07, "products": 0.1}, "bare_film": {"M's_neighbours_Å": "O 1.96, O 2.00, O 2.04, O 2.05", "X's_neighbours_Å": "Si 1.63, Zn 1.91, Zn 2.05", "angles_at_X_from_M_degrees": [104, 116], "distances_Å": {"M–X": 2.05}, "Bader_charges": {"M": 1.36, "X": -1.49}, "gap_at_Γ_eV": {"r²SCAN+rVV10": 2.72, "PBE0-D3(BJ)": 4.84}}, "before the top": {"distances_Å": {"M–X": 2.04, "M–Y": 3.3, "Y–H": 0.99, "X–H": 3.41}, "Bader_charges": {"M": 1.36, "X": -1.48, "Y": -0.81, "H": 0.74}, "Y's_neighbours_Å": "H 0.99", "gap_at_Γ_eV": {"r²SCAN+rVV10": 2.71, "PBE0-D3(BJ)": 4.83}}, "top": {"distances_Å": {"M–X": 2.43, "M–Y": 2.12, "Y–H": 1.52, "X–H": 1.01}, "Bader_charges": {"M": 1.37, "X": -1.5, "Y": -0.79, "H": 0.68}, "other_bonds_changed": {"made": {"Zn–F(Y)": 1}}, "gap_at_Γ_eV": {"r²SCAN+rVV10": 2.71, "PBE0-D3(BJ)": 4.83}}, "products": {"distances_Å": {"M–X": 2.6, "M–Y": 1.95, "Y–H": 2.08, "X–H": 1.02}, "Bader_charges": {"M": 1.35, "X": -1.48, "Y": -0.78, "H": 0.66}, "Y's_neighbours_Å": "Zn 1.95, Zn 2.04", "other_bonds_changed": {"made": {"O–Zn": 1, "Zn–F(Y)": 1}, "parted": {"O–Zn": 1}}, "gap_at_Γ_eV": {"r²SCAN+rVV10": 2.69, "PBE0-D3(BJ)": 4.79}}, "atoms_about_M_at_the_top_Å": "Zn(M) 0.00 0.00 0.00; O 1.11 -0.02 -1.65; O -0.27 -1.94 0.40; O -1.54 0.91 -1.11; F(Y) -1.04 0.69 1.72; O 0.64 2.00 0.46; H(H) 0.43 0.55 2.10; O(X) 0.99 -0.28 2.20; Zn 0.23 1.85 -1.91; Si -2.70 1.73 -0.30; Zn -0.76 -0.97 3.00; Si 2.59 -0.64 2.32; Zn 2.12 2.24 1.75; O 2.75 -1.85 1.25; O -1.95 2.92 0.57; O -2.58 -1.23 2.42; O -3.65 0.73 0.50; O 3.33 0.73 1.92; O -0.22 0.05 4.71; O 1.43 2.96 3.56; O 2.79 -1.19 3.84; O -3.18 1.24 3.59", "rates": {"25 °C": {"log10_prefactor_per_s": 12.7, "log10_rate_once_there_per_s": -6.2, "log10_rate_at_1_bar_per_s": -8.5, "its_range_over_the_methods": [-13.3, -8.5], "free_energy_of_reaction_eV": 1.16}, "400 °C": {"log10_prefactor_per_s": 12.7, "log10_rate_once_there_per_s": 4.3, "log10_rate_at_1_bar_per_s": -1.0, "its_range_over_the_methods": [-3.1, -1.0], "free_energy_of_reaction_eV": 1.75}, "900 °C": {"log10_prefactor_per_s": 12.7, "log10_rate_once_there_per_s": 7.9, "log10_rate_at_1_bar_per_s": 1.7, "its_range_over_the_methods": [0.5, 1.7], "free_energy_of_reaction_eV": 2.53}}}}, {"cell": 1, "atoms_M_and_X": [112, 10], "chosen_for": "being typical", "outcome": "With the bond already open, the molecule falls apart. It was let go from a structure that the potential had relaxed with the molecule held together, which is no minimum, and which r²SCAN+rVV10 at 400 eV puts about 0.5 eV over the free gas. ", "over_the_free_gas_and_the_bare_film_eV": {"products": {"r²SCAN+rVV10": 0.32, "r²SCAN": 0.51, "rev-vdW-DF2": 0.74, "PBE0-D3(BJ)": 0.51}}, "r²SCAN+rVV10": {"zero-point_energies_to_add_eV": {"products": 0.08}, "bare_film": {"M's_neighbours_Å": "O 1.90, O 1.94, O 2.01, O 2.09", "X's_neighbours_Å": "Si 1.67, Zn 2.05, Zn 2.09, Zn 2.12", "angles_at_X_from_M_degrees": [89, 104, 121], "distances_Å": {"M–X": 2.09}, "Bader_charges": {"M": 1.33, "X": -1.48}, "gap_at_Γ_eV": {"r²SCAN+rVV10": 2.72, "PBE0-D3(BJ)": 4.84}}, "products": {"distances_Å": {"M–X": 2.87, "M–Y": 2.16, "Y–H": 1.35, "X–H": 1.05}, "Bader_charges": {"M": 1.36, "X": -1.48, "Y": -0.79, "H": 0.66}, "Y's_neighbours_Å": "Zn 2.16, Zn 2.23", "other_bonds_changed": {"made": {"O–Zn(M)": 1}}, "gap_at_Γ_eV": {"r²SCAN+rVV10": 2.76, "PBE0-D3(BJ)": 4.88}}, "atoms_about_M_in_the_products_Å": "Zn(M) 0.00 0.00 0.00; O 1.00 -1.44 -0.82; O -0.77 1.76 0.39; O -1.90 -0.65 -0.28; O 1.47 -0.17 1.54; F(Y) 1.67 1.25 -0.56; H(H) 0.79 1.34 -1.57; O -0.42 -2.05 1.76; O(X) 0.16 1.60 -2.37; Zn 2.77 -0.67 -0.28; Si 0.92 -1.39 2.45; Zn 0.16 -2.99 -0.01; Zn -0.67 3.02 -1.02; Zn 1.87 1.60 2.24; Zn -1.84 0.72 -3.34; Si 1.39 1.65 -3.56; O 0.93 4.12 -0.74; O 4.25 0.58 0.24; O 3.14 2.75 1.33; O 2.71 2.10 -2.78; O 1.38 0.21 -4.26; Zn 2.57 3.43 -1.37; O 0.94 2.84 -4.57", "rates": {"25 °C": {"free_energy_of_reaction_eV": 0.81}, "400 °C": {"free_energy_of_reaction_eV": 1.4}, "900 °C": {"free_energy_of_reaction_eV": 2.16}}}}, {"cell": 2, "atoms_M_and_X": [85, 51], "chosen_for": "being typical", "no_result": "r²SCAN+rVV10 gave no result here. The search hadn't ended after 178 DFT calculations."}, {"cell": 2, "atoms_M_and_X": [86, 38], "chosen_for": "being typical", "outcome": "The path has one saddle. The molecule rests on another atom than M, and the barrier includes its move from there, where it may split more easily. With the rest of the film held, the reacting atoms have no unstable vibration at the top, so their softest stands in for it, and any rate is rougher. The products' lowest form is 0.21 eV under the path's own end. M and X stay bonded in the products.", "over_the_free_gas_and_the_bare_film_eV": {"before the top": {"r²SCAN+rVV10": -0.41, "r²SCAN": -0.21, "rev-vdW-DF2": -0.14, "PBE0-D3(BJ)": -0.21}, "top": {"r²SCAN+rVV10": 0.56, "r²SCAN": 0.78, "rev-vdW-DF2": 0.87, "PBE0-D3(BJ)": 0.85}, "products": {"r²SCAN+rVV10": 0.24, "r²SCAN": 0.45, "rev-vdW-DF2": 0.55, "PBE0-D3(BJ)": 0.52}}, "barrier_eV": {"r²SCAN+rVV10": 0.97, "r²SCAN": 0.98, "rev-vdW-DF2": 1.01, "PBE0-D3(BJ)": 1.07}, "r²SCAN+rVV10": {"zero-point_energies_to_add_eV": {"before the top": 0.06, "top": 0.09, "products": 0.11}, "bare_film": {"M's_neighbours_Å": "O 1.93, O 1.95, O 1.98, O 2.02", "X's_neighbours_Å": "Si 1.64, Zn 1.94, Zn 1.95", "angles_at_X_from_M_degrees": [109, 135], "distances_Å": {"M–X": 1.95}, "Bader_charges": {"M": 1.37, "X": -1.47}, "gap_at_Γ_eV": {"r²SCAN+rVV10": 2.75, "PBE0-D3(BJ)": 4.85}}, "before the top": {"distances_Å": {"M–X": 1.95, "M–Y": 4.12, "Y–H": 1.03, "X–H": 2.8}, "Bader_charges": {"M": 1.37, "X": -1.47, "Y": -0.8, "H": 0.71}, "Y's_neighbours_Å": "H 1.03, Zn 2.31", "gap_at_Γ_eV": {"r²SCAN+rVV10": 2.7, "PBE0-D3(BJ)": 4.81}}, "top": {"distances_Å": {"M–X": 2.51, "M–Y": 2.44, "Y–H": 1.35, "X–H": 1.03}, "Bader_charges": {"M": 1.38, "X": -1.46, "Y": -0.78, "H": 0.67}, "other_bonds_changed": {"made": {"O–Zn": 1, "Zn–F(Y)": 1}}, "gap_at_Γ_eV": {"r²SCAN+rVV10": 2.8, "PBE0-D3(BJ)": 4.89}}, "products": {"distances_Å": {"M–X": 2.4, "M–Y": 1.99, "Y–H": 2.29, "X–H": 1.02}, "Bader_charges": {"M": 1.41, "X": -1.44, "Y": -0.76, "H": 0.66}, "Y's_neighbours_Å": "Zn 1.92, Zn 1.99, Zn 2.09", "other_bonds_changed": {"made": {"O–Zn": 1, "Zn–F(Y)": 2}, "parted": {"O–Zn": 4}}, "gap_at_Γ_eV": {"r²SCAN+rVV10": 2.83, "PBE0-D3(BJ)": 4.92}}, "atoms_about_M_at_the_top_Å": "Zn(M) 0.00 0.00 0.00; O -1.45 -0.72 1.06; O -0.54 0.68 -1.79; O 0.06 1.70 1.05; H(H) 2.26 0.04 -0.01; O 0.06 -2.21 -0.52; F(Y) 2.05 -0.12 1.32; O(X) 2.30 -0.33 -0.96; Zn 1.29 1.29 2.58; O 0.78 -0.54 3.28; Zn 1.62 -2.07 2.21; Zn 2.64 0.97 -2.39; Si 3.48 -1.52 -0.66; O 3.06 -2.49 0.56; O 2.12 -0.12 -3.91; O 3.05 2.36 2.27; O 4.74 -0.66 -0.08; O 3.71 -2.21 -2.11", "rates": {"25 °C": {"log10_prefactor_per_s": 12.0, "log10_rate_once_there_per_s": -4.5, "log10_rate_at_1_bar_per_s": -5.5, "its_range_over_the_methods": [-10.7, -5.5], "free_energy_of_reaction_eV": 0.77}, "400 °C": {"log10_prefactor_per_s": 12.3, "log10_rate_once_there_per_s": 5.0, "log10_rate_at_1_bar_per_s": 0.3, "its_range_over_the_methods": [-2.0, 0.3], "free_energy_of_reaction_eV": 1.37}, "900 °C": {"log10_prefactor_per_s": 12.4, "log10_rate_once_there_per_s": 8.2, "log10_rate_at_1_bar_per_s": 2.3, "its_range_over_the_methods": [1.0, 2.3], "free_energy_of_reaction_eV": 2.15}}}, "doubts": ["Some of these results are doubtful; see the notes after them."], "notes_on_the_results": {"doubts": ["The path's own end is only 0.10 eV under its top, so the way on to the products' lowest form may pass higher."]}}, {"cell": 3, "atoms_M_and_X": [92, 31], "chosen_for": "a low top", "outcome": "Once put beside the bond, the molecule falls apart with no barrier. It was let go from a structure that the potential had relaxed with the molecule held together, which is no minimum, and which r²SCAN+rVV10 at 400 eV puts about 0.7 eV under the free gas.", "over_the_free_gas_and_the_bare_film_eV": {"products": {"r²SCAN+rVV10": -1.06, "r²SCAN": -0.87, "rev-vdW-DF2": -0.76, "PBE0-D3(BJ)": -0.87}}, "r²SCAN+rVV10": {"zero-point_energies_to_add_eV": {"products": 0.1}, "bare_film": {"M's_neighbours_Å": "O 1.98, O 1.99, O 2.01, O 2.04, O 2.29", "X's_neighbours_Å": "Si 1.66, Zn 1.95, Zn 2.04", "angles_at_X_from_M_degrees": [104, 125], "distances_Å": {"M–X": 2.04}, "Bader_charges": {"M": 1.39, "X": -1.47}, "gap_at_Γ_eV": {"r²SCAN+rVV10": 2.74, "PBE0-D3(BJ)": 4.85}}, "products": {"distances_Å": {"M–X": 2.6, "M–Y": 2.04, "Y–H": 1.57, "X–H": 1.0}, "Bader_charges": {"M": 1.39, "X": -1.48, "Y": -0.78, "H": 0.68}, "Y's_neighbours_Å": "Zn 2.04, Zn 2.10", "other_bonds_changed": {"made": {"Zn–F(Y)": 1}}, "gap_at_Γ_eV": {"r²SCAN+rVV10": 2.72, "PBE0-D3(BJ)": 4.85}}, "atoms_about_M_in_the_products_Å": "Zn(M) 0.00 0.00 0.00; O 0.09 1.93 0.02; O 1.17 -0.92 1.28; O -0.31 -0.10 -1.94; F(Y) -1.93 -0.31 0.58; H(H) -1.49 -1.68 -0.05; O(X) -0.92 -2.38 -0.47; O 2.15 0.65 -1.31; Si 0.37 -1.07 2.74; Zn 1.00 2.22 -1.75; O -0.76 -2.15 2.40; O -2.16 2.18 1.61; Zn 0.20 -3.32 1.10; Zn -3.54 1.04 0.67; Si -1.57 -2.85 -1.98; O -0.40 -2.70 -3.13; O -2.90 -2.08 -2.33; O -4.39 -0.14 -0.80; Zn -2.43 -3.12 2.24; O -1.25 -4.54 1.54; O -1.80 -4.43 -1.71", "rates": {"25 °C": {"free_energy_of_reaction_eV": -0.55}, "400 °C": {"free_energy_of_reaction_eV": 0.02}, "900 °C": {"free_energy_of_reaction_eV": 0.76}}}}, {"cell": 3, "atoms_M_and_X": [110, 53], "chosen_for": "low products", "outcome": "By the potential, the molecule splits at another bond first, so only these products are given, as DFT relaxed them from the potential's. M and X stay bonded in the products.", "over_the_free_gas_and_the_bare_film_eV": {"products": {"r²SCAN+rVV10": -1.76, "r²SCAN": -1.58, "rev-vdW-DF2": -1.45, "PBE0-D3(BJ)": -1.6}}, "r²SCAN+rVV10": {"zero-point_energies_to_add_eV": {"products": 0.07}, "bare_film": {"M's_neighbours_Å": "O 1.95, O 1.96, O 2.02, O 2.03", "X's_neighbours_Å": "Si 1.65, Zn 1.95, Zn 2.03", "angles_at_X_from_M_degrees": [91, 139], "distances_Å": {"M–X": 2.03}, "Bader_charges": {"M": 1.34, "X": -1.46}, "gap_at_Γ_eV": {"r²SCAN+rVV10": 2.74, "PBE0-D3(BJ)": 4.85}}, "products": {"distances_Å": {"M–X": 2.47, "M–Y": 1.97, "Y–H": 2.47, "X–H": 1.06}, "Bader_charges": {"M": 1.38, "X": -1.47, "Y": -0.77, "H": 0.67}, "Y's_neighbours_Å": "Zn 1.97, Zn 1.99", "other_bonds_changed": {"made": {"Zn–F(Y)": 1}}, "gap_at_Γ_eV": {"r²SCAN+rVV10": 2.71, "PBE0-D3(BJ)": 4.83}}, "atoms_about_M_in_the_products_Å": "Zn(M) 0.00 0.00 0.00; F(Y) 1.34 -1.44 -0.08; O 1.37 1.16 0.86; O -1.52 0.11 1.29; O -0.25 0.86 -1.80; O(X) -0.81 -1.59 -1.71; Si -1.24 -0.19 -2.54; H(H) 0.03 -2.13 -2.06; O -2.73 0.17 -2.05; O 3.45 0.51 -0.81; Zn 3.16 -1.50 -0.87; O -3.50 -1.97 -0.68; Zn -2.26 -2.99 -1.80; O 0.84 -2.91 -2.94; O -1.11 -0.32 -4.15; O 2.81 -3.33 1.52; Zn 0.16 -1.96 -4.48; O -2.62 -2.44 -3.60; Si 2.12 -3.88 -2.73", "rates": {"25 °C": {"free_energy_of_reaction_eV": -1.27}, "400 °C": {"free_energy_of_reaction_eV": -0.68}, "900 °C": {"free_energy_of_reaction_eV": 0.08}}}}], "run_times": ["r²SCAN+rVV10 relaxation of the film alone, in VASP, 3 runs (112 atoms): 537 to 803 s each on 16 vCPUs (AMD EPYC, Intel Xeon).", "a search for the reaction's paths with the learned potential PET-MAD and D3(BJ), 3 runs (114 atoms): 4,099 to 8,340 s each on 8 vCPUs (AMD EPYC).", "r²SCAN+rVV10 search for the saddle and its two sides, in VASP, with the learned potential PET-MAD choosing the steps, 6 runs (114 atoms): 831 to 28,959 s each on 16 vCPUs (AMD EPYC, Intel Xeon).", "r²SCAN+rVV10 relaxation of the products, in VASP, with the learned potential PET-MAD choosing the steps, 7 runs (114 atoms): 407 to 600 s each on 16 vCPUs (AMD EPYC, Intel Xeon).", "r²SCAN+rVV10 relaxation of the film once the gas is taken out, in VASP, with the learned potential PET-MAD choosing the steps, 6 runs (112 atoms): 770 to 991 s each on 16 vCPUs (AMD EPYC, Intel Xeon).", "single points in r²SCAN+rVV10, then rev-vdW-DF2, then r²SCAN, then PBE0-D3(BJ), in VASP, 14 runs (2 to 114 atoms): 238 to 4,305 s each on 16 vCPUs (AMD EPYC, Intel Xeon).", "r²SCAN+rVV10 vibrations of the reacting atoms, by finite differences, in VASP, 16 runs (112 to 114 atoms): 1,081 to 5,537 s each on 16 vCPUs (AMD EPYC, Intel Xeon).", "r²SCAN+rVV10 single points with no spin, opposed spins and as a triplet, in VASP, 8 runs (114 atoms): 952 to 2,176 s each on 16 vCPUs (AMD EPYC, Intel Xeon).", "r²SCAN+rVV10 relaxation and vibrations of the free gas, in VASP (2 atoms): 341 s on 16 vCPUs (Intel Xeon)."]}